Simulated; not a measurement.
{"formula": "Eu2MgIrO6", "space_group": "P2_1/c", "property": "electric field gradients and quadrupole couplings", "method": {"name": "r²SCAN", "program": "dft", "known_error": "These runs use the DFT code's usual PAW data, as the ground state did."}, "notes": ["The gradients are for atoms at rest. Vzz is the tensor's principal value of largest size. A coupling is the size of eQVzz/h, for the isotope's tabulated quadrupole moment Q (Stone, IAEA, INDC(NDS)-0833, 2021). A site's number counts its element's sites in the structure's order.", "Spin–orbit coupling is left out, which can move the gradients at and beside Eu and Ir. In our tests it moved some heavy elements' by next to nothing, and Bi's in Bi₂Se₃ by over half.", "The gradients are those of the magnetic state, whose order, uneven filling of the orbitals or slight distortion can give a site a gradient or an asymmetry that the structure's symmetry forbids. Where it makes a site's atoms differ, the largest is given. An NQR line leaves out the hyperfine field of that order, which would split it.", "The gradient at Ir depends on how its open d shell is filled, which spin–orbit coupling, left out here, can change. In our tests on four salts of Fe with nearly degenerate d orbitals, the splittings were mostly 1.6 to 3 times too large.", "The remaining notes are on the crystal's structure and ground state.", "r²SCAN can make the volume of a compound of divalent Eu 5% too small. It also binds trivalent Eu too weakly, by about 0.6 eV for each Eu atom beyond its usual error, in our test against measurement.", "The magnetic orders were compared without spin–orbit coupling, which is strong on Ir, and can change which is lowest.", "r²SCAN can give a metal moments that are too large, or that the real one lacks, and can choose the wrong order."], "caution": "Some of these results are doubtful; see the notes after them.", "structure": {"cell": {"a": 5.463, "b": 5.604, "c": 9.493, "beta": 125.15}, "sites": [["Eu", "4e", 0.2395, 0.049, 0.7491], ["Mg", "2a", 0, 0, 0], ["Ir", "2d", 0.5, 0, 0.5], ["O", "4e", 0.1605, 0.1965, 0.4563], ["O", "4e", 0.2604, 0.7055, 0.4549], ["O", "4e", 0.3402, 0.0242, 0.254]], "relaxed_in": "r²SCAN", "starting_structure": "a calculated one from the Materials Project"}, "values": {"sites": {"Eu": {"Vzz_1e21_V_per_m2": null}, "Mg": {"Vzz_1e21_V_per_m2": -0.3, "asymmetry": 0.73, "isotope": "25Mg", "quadrupole_coupling_size_MHz": 1.46, "highest_NQR_line_MHz": 0.403}, "Ir": {"Vzz_1e21_V_per_m2": 8.01, "asymmetry": 0.84, "Vzz_axis": "at 42° to its shortest bond (to O)", "isotope": "191Ir", "quadrupole_coupling_size_MHz": 158, "highest_NQR_line_MHz": 87.8}, "O1": {"Vzz_1e21_V_per_m2": 7.17, "asymmetry": 0.45, "isotope": "17O", "quadrupole_coupling_size_MHz": 4.44, "highest_NQR_line_MHz": 1.28}, "O2": {"Vzz_1e21_V_per_m2": 7.55, "asymmetry": 0.43, "isotope": "17O", "quadrupole_coupling_size_MHz": 4.67, "highest_NQR_line_MHz": 1.36}, "O3": {"Vzz_1e21_V_per_m2": 7.12, "asymmetry": 0.26, "isotope": "17O", "quadrupole_coupling_size_MHz": 4.41, "highest_NQR_line_MHz": 1.3}}}, "ground_state": {"method": "r²SCAN", "program": "dft", "energy_above_hull_meV_per_atom": 0, "magnetic_order": "ferrimagnetic"}, "notes_on_the_results": {"notes": ["In 10²¹ V/m², Vzz comes out as −11.9 (asymmetry 0.45) at Eu. That isn't given as a value, since the f shell isn't half full, and this calculation can't be relied on for which of its orbitals are filled.", "By Löwdin's projections in the DFT code, Ir's d orbitals hold 6.88 electrons, and dxy + dx²−y² − (dxz + dyz)/2 − dz² is +0.12, with z along the axis of Vzz. These counts move charge from anions to cations, so they compare only between sites with like neighbours, and to about 0.03 electron. A positive imbalance makes Vzz more positive, but uneven p orbitals, which aren't counted, often outweigh it.", "The gradient at Ir is less sure than the known error says.", "At Mg, O1, O2 and O3, a coarser mesh of k-points may change the gradient by up to a quarter, or by 0.04 × 10²¹ V/m² where it is small.", "Where the asymmetry is near 1, Vzz's sign and axis say little.", "The remaining notes are on the crystal's structure and ground state.", "Its Eu has a moment of about 6 μB, which marks it as trivalent, or nearly so. The real trivalent ion has no moment in its ground state, since its orbital moment, which is left out here, cancels its spin. r²SCAN also puts its one empty majority-spin 4f level at or just above the Fermi level, which closes any real gap or makes it far too narrow.", "r²SCAN puts europium's filled 4f states too high, which often closes a gap, and then makes its magnetic order unreliable. In that functional the crystal's electrons nearly fill whole bands, so the real one may well be a semiconductor."]}, "run_times": {"this_property": ["r²SCAN single point with electric field gradients (20 atoms, 768 k-points, spin-polarised): 2.6 min on 16 vCPUs (Intel Xeon).", "r²SCAN single point with electric field gradients on a coarser k-mesh as a check (20 atoms, 378 k-points, spin-polarised): 2.0 min on 16 vCPUs (Intel Xeon).", "r²SCAN single point (20 atoms, 378 k-points, spin-polarised): 2.2 min on 16 vCPUs (AMD EPYC).", "Together these used 1.8 vCPU-hours."]}}